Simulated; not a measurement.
{"formula": "K2Na4Be2O5", "space_group": "P4_2/mnm", "property": "point defect", "of": {"defect": "K vacancy"}, "method": {"name": "HSE06 supercell at one k-point, with the atoms held where r²SCAN left them after a search in PBEsol, and corrected for its size", "program": "VASP 6.6.1, with our DFT code for the band gap and the permittivities, and pydefect 0.10.1 for the correction", "known_error": "This sort of defect wasn't checked systematically, but donors' levels deeper than 0.1 eV were 0.3 eV from measured ones on average, and anion vacancies' 0.5 eV; it binds localised holes less deeply than our study in r²SCAN, by up to 2 eV in the widest gaps."}, "notes": ["Charges from +1 to −1 were calculated, in a supercell of 104 atoms whose images lie 11.8 Å apart. There, at one mean-value k-point, away from Γ, VASP relaxed six defect structures with PBEsol, and then, with r²SCAN, the best at each charge that the defect held. A relaxation stops, often at its first step in the second functional, once it is predicted to gain under 4 meV more in the first or 8 meV in the second, and that gain is counted. One that runs out of steps may have up to 50 meV left. The size correction (after Kumagai and Oba) uses a static permittivity of 6.4 to 7.3 by axis.", "The remaining notes are on the crystal's structure and ground state.", "The gap in r²SCAN is typically 20 to 30% too narrow, by our tests."], "caution": "Some of these results are doubtful; see the notes after them.", "values": {"host_band_gap_eV": 4.14, "stable_charges": [0, -1], "further_charges_may_be_stable": true, "transition_levels": [{"charges": "0/-1", "above_valence_band_eV": null, "below_conduction_band_eV": null}]}, "structure": {"cell": {"a": 5.923, "c": 9.948}, "sites": [["K", "4f", 0.32, 0.32, 0], ["Na", "4d", 0, 0.5, 0.25], ["Na", "4e", 0, 0, 0.2256], ["Be", "4g", 0.1873, 0.8127, 0], ["O", "2a", 0, 0, 0], ["O", "8j", 0.2257, 0.2257, 0.3619]], "relaxed_in": "r²SCAN", "starting_structure": "a calculated one from the Materials Project"}, "ground_state": {"method": "r²SCAN", "program": "our DFT code", "energy_above_hull_meV_per_atom": 0, "magnetic_order": "none"}, "notes_on_the_results": {"notes": ["VASP then ran HSE06 on two of the defect's structures and on the perfect cell, with the atoms held. Those are the states that were stable in r²SCAN or might become so, and the hybrid hasn't tested any other charge. The valence-band top is the perfect cell's highest level, moved by r²SCAN's step from its k-point to the true top, and the gap of 4.1 eV is HSE06's by our DFT code.", "As the Fermi level rises through the gap, the defect's charge goes from 0 to −1. (0/−1) isn't settled: at a charge of 0, the study in r²SCAN, with self-interaction taken out, traps its hole, and the hybrid binds it less than that study does, and by under 0.6 eV if at all, on a structure from that study. It isn't known whether the defect can turn positive.", "Counting from the valence-band top, the study from r²SCAN's energies, in the same gap, has (0/−1) at 1.40 eV. That study's energy at a charge of 0 isn't plain r²SCAN's, whose self-interaction tends to spread a carrier. The trapped hole's energy is taken from its orbital, as calculated in the same structure without that carrier.", "At a charge of −1, its 5 nearest O (at first 2.68 to 2.78 Å away) move about 0.1 Å outwards, its nearest K (at first 3.01 Å away) moves about 0.25 Å inwards, its 4 nearest Be (at first 3.02 to 3.11 Å away) move by under 0.05 Å on average, and its 2 nearest Na (at first 3.12 Å away) move about 0.1 Å inwards.", "With self-interaction taken out, the study in r²SCAN traps a hole 1.40 eV from the valence-band top, at a charge of 0. Methods can differ by half an eV or more on such a carrier, even on one structure.", "These further numbers aren't settled. A state at a charge of 0 isn't counted, since a carrier is bound less than in r²SCAN with its self-interaction taken out. If it is counted, then by HSE06's own states, at 0 and −1, (0/−1) lies 0.57 eV above the valence-band top.", "No starting structure put a second hole into the first one's distortion, so a state with two may lie lower than any here, which would deepen its level or add one.", "HSE06 often makes so wide a gap too narrow, by a few tenths of an eV or, in the widest, by over 2 eV, so levels may lie further from one edge or both than is given, and one just inside the true gap may be missed."]}, "run_times": {"this_property": ["Our DFT code, r²SCAN single point (26 atoms, 36 k-points): 16 s on 4 vCPUs (Intel Xeon).", "Our DFT code, HSE06 single point with band energies (26 atoms, 18 k-points, bands at 1 k-point): 33 s on 16 vCPUs (AMD EPYC).", "Our DFT code, r²SCAN single point with band energies (26 atoms, 75 k-points, bands at 4 k-points): 12 s on 4 vCPUs (Intel Xeon).", "Our DFT code, r²SCAN DFPT Γ-point phonons, permittivity and Born charges with their ground state (26 atoms, 36 k-points, further k-points of its own for the field's response): 37 s on 16 vCPUs (AMD EPYC).", "pydefect, finite-size charge corrections, 15 runs: 2 to 4 s each on 4 vCPUs (AMD EPYC), summing to 44 s.", "Its runs, timed or not, include those on the perfect crystal, and the semilocal search for the defect's structures."]}}